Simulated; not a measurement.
{"formula": "Mn4Al3", "space_group": "C2/m", "property": "orbital make-up of the electronic states", "method": {"name": "r²SCAN, with Löwdin's projections of the states", "program": "our DFT code", "known_error": "In our tests on 61 crystals, our DFT code and VASP agreed within 0.05 eV on a centre and 1 point on a share nine times in ten, but another choice of orbitals often changes a share by 10 to 60% of itself, and typically moves a centre by 0.1 eV, or by 0.3 for an early metal's d and 0.7 for a metal's p."}, "notes": ["Our DFT code projects the states on free atoms' orbitals, made orthogonal by Löwdin's method, and our own script averages over energy, so counts and shares are approximate.", "A shell's centre is the mean energy of the middle 80% of its filled states, over all its element's atoms, and its marks are the means around their 10% and 90% points. Its count includes its share of the bonds, so a formally empty shell has one too.", "Energies are from the Fermi level, and states are counted down to −12 eV, or −17 for Al 3p. A shell may have gaps between its marks, so its centre is a mean and needn't be a level. Weight in a distant band can pull a mark far out, and the centre too.", "Densities of states are of both spins, and are converged to about 5%, except beside narrow peaks and in dips. Those at the Fermi level are averaged over about 0.1 eV, so beside a steep edge they take in its tail.", "The rest of the states lies in shells that aren't named, such as most elements' outer s, or in no orbital, as between the atoms. Most metals' empty p shells aren't projected on, so their neighbours' counts and shares take in part of that weight.", "The remaining notes are on the crystal's structure and ground state.", "r²SCAN can give a metal moments that are too large, or that the real one lacks, and can choose the wrong order.", "r²SCAN's large moments on Mn made several metals' volumes over 5% too large in our tests."], "values": {"filled_shells": {"Mn 3d": {"electrons_per_atom": 5.7, "centre_eV": -3.02, "lower_mark_eV": -4.4, "upper_mark_eV": -0.9}, "Al 3p": {"electrons_per_atom": 2.6, "centre_eV": -3.75, "lower_mark_eV": -7.5, "upper_mark_eV": -0.8}}, "states_at_the_fermi_level_per_eV_per_atom": 0.75, "mean_states_per_eV_per_atom_in_ranges_from_the_fermi_level": {"−1.5 to 0 eV": 0.58, "−0.3 to 0 eV": 0.65, "0 to 0.3 eV": 0.75, "0 to 1.5 eV": 0.74}, "shares_at_the_fermi_level_percent": {"Mn 3d": 71, "Al 3p": 17, "the rest": 12}, "states_at_the_fermi_level_per_eV_per_atom_of_its_element": {"Mn 3d": 0.93, "Al 3p": 0.3}}, "structure": {"cell": {"a": 18.981, "b": 3.792, "c": 2.825, "beta": 96.34}, "sites": [["Mn", "4i", 0.1417, 0, 0.1849], ["Mn", "4i", 0.4297, 0, 0.4203], ["Al", "2a", 0, 0, 0], ["Al", "4i", 0.2884, 0, 0.2675]], "relaxed_in": "r²SCAN", "starting_structure": "a calculated one from the Alexandria database"}, "ground_state": {"method": "r²SCAN", "program": "our DFT code", "energy_above_hull_meV_per_atom": 112, "magnetic_order": "antiferromagnetic"}, "notes_on_the_results": {"notes": ["Within 1.5 eV of the Fermi level the density of states, per eV and atom and averaged over about 0.1 eV, is highest (0.87) at +1.30 eV. Within 1.5 eV of the Fermi level it is lowest (0.48) at −1.00 eV.", "The remaining notes are on the crystal's structure and ground state.", "The crystal's relaxation began in space group I4/mmm with 7 atoms in the primitive cell, and didn't keep that symmetry."]}, "run_times": {"this_property": ["Our DFT code, r²SCAN single point with density of states (14 atoms, 700 k-points, 3,888-point k-mesh for the density of states, spin-polarised): 14 min on 16 vCPUs (AMD EPYC)."]}}